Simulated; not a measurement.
{"formula": "Ce3Al", "space_group": "P6_3/mmc", "property": "orbital make-up of the electronic states", "method": {"name": "r²SCAN, with Löwdin's projections of the states", "program": "our DFT code", "known_error": "In our tests on 61 crystals, our DFT code and VASP agreed within 0.05 eV on a centre and 1 point on a share nine times in ten, but another choice of orbitals often changes a share by 10 to 60% of itself, and typically moves a centre by 0.1 eV, or by 0.3 for an early metal's d and 0.7 for a metal's p."}, "notes": ["Our DFT code projects the states on free atoms' orbitals, made orthogonal by Löwdin's method, and our own script averages over energy, so counts and shares are approximate.", "A shell's centre is the mean energy of the middle 80% of its filled states, over all its element's atoms, and its marks are the means around their 10% and 90% points. Its count includes its share of the bonds, so a formally empty shell has one too.", "Energies are from the Fermi level, and states are counted down to −12 eV, or −17 for Ce 5d and Al 3p. A shell may have gaps between its marks, so its centre is a mean and needn't be a level. Weight in a distant band can pull a mark far out, and the centre too.", "Densities of states are of both spins, and are converged to about 5%, except beside narrow peaks and in dips. Those at the Fermi level are averaged over about 0.1 eV, so beside a steep edge they take in its tail.", "The rest of the states lies in shells that aren't named, such as most elements' outer s, or in no orbital, as between the atoms. Most metals' empty p shells aren't projected on, so their neighbours' counts and shares take in part of that weight.", "The d shell of Ce is wide enough to take in part of the neighbours' states, so its weight in the filled states and at the Fermi level can be too high.", "These states are calculated without spin–orbit coupling, which would split Ce 4f.", "The remaining notes are on the crystal's structure and ground state.", "A real form can lie above another if it is made at high pressure or temperature. DFT can also misrank two forms, as r²SCAN puts rutile above anatase, and hcp Co above bcc.", "r²SCAN leaves the 4f electron of trivalent Ce at the Fermi level, which can make an insulator a metal. A partly filled 4f shell has several states in r²SCAN, and a calculation can end in one that is up to 0.1 eV per atom above the lowest.", "r²SCAN can give a metal moments that are too large, or that the real one lacks, and can choose the wrong order."], "caution": "The crystal's structure or ground state is in some doubt; see the notes after the results.", "structure": {"cell": {"a": 6.764, "c": 5.336}, "sites": [["Ce", "6h", 0.8164, 0.6328, 0.25], ["Al", "2c", "1/3", "2/3", 0.25]], "relaxed_in": "r²SCAN", "starting_structure": "a measured one from the Crystallography Open Database"}, "values": {"filled_shells": {"Ce 5d": {"electrons_per_atom": 2.4, "centre_eV": -1.33, "lower_mark_eV": -3.6, "upper_mark_eV": -0.3}, "Ce 4f": {"electrons_per_atom": 1.1, "centre_eV": -0.42, "lower_mark_eV": -1.3, "upper_mark_eV": -0.1}, "Al 3p": {"electrons_per_atom": 1.8, "centre_eV": -1.47, "lower_mark_eV": -2.3, "upper_mark_eV": -0.5}}, "states_at_the_fermi_level_per_eV_per_atom": 1.79, "mean_states_per_eV_per_atom_in_ranges_from_the_fermi_level": {"−1.5 to 0 eV": 1.51, "−0.3 to 0 eV": 1.96, "0 to 0.3 eV": 2.24, "0 to 1.5 eV": 5.63}, "shares_at_the_fermi_level_percent": {"Ce 4f": 67, "Ce 5d": 26, "Al 3p": 3, "the rest": 4}, "states_at_the_fermi_level_per_eV_per_atom_of_its_element": {"Ce 5d": 0.62, "Ce 4f": 1.6, "Al 3p": 0.2}}, "ground_state": {"method": "r²SCAN", "program": "our DFT code", "energy_above_hull_meV_per_atom": 17, "magnetic_order": "antiferromagnetic", "kind_of_order_is_decided_in_this_method": false}, "notes_on_the_results": {"notes": ["Within 1.5 eV of the Fermi level the density of states, per eV and atom and averaged over about 0.1 eV, is highest (8.20) at +1.10 eV. Within 1.5 eV of the Fermi level it is lowest (1.10) at −0.70 eV.", "The remaining notes are on the crystal's structure and ground state.", "Its volume ends 10% smaller than in the measured structure from which it began, which is beyond the usual error.", "The crystal lies 17 meV per atom above another structure of this formula, one from the Materials Project in space group Pm-3m.", "The magnetic order is undecided, since the lowest states are too close to rank with confidence."]}, "run_times": {"this_property": ["Our DFT code, r²SCAN single point with density of states (16 atoms, 144 k-points, 726-point k-mesh for the density of states, spin-polarised): 80 s on 16 vCPUs (AMD EPYC)."]}}